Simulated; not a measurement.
{"series": "ZnO with 12 Ca on cation sites, in a cell of 48 formula units, as a film", "what_changes": "the strain", "about": "These values are gathered from the members' own records, and the series may have further members that aren't given here. A pair of members is compared in the methods that have both. The methods disagree on it if two put it in opposite orders, each by more than any stated margin, and it's otherwise too close to tell if one is within that margin. Signs are counted likewise. A percentage is null where the mean size is within the margin. Agreement between methods doesn't show that they're right.", "quantities": [{"quantity": "the wurtzite phase's gap, in eV", "methods_and_checks": ["DFT, from structures that the learned potential PET-MAD proposed. Each semilocal functional has its own relaxations, and any other method is a single point on those of r²SCAN+rVV10. A film is a bulk cell, strained from its own composition's stress-free wurtzite phase. The gap counts a defect's level. The nearest checks against measurements follow. The HSE06 gap, against AlScN, AlBN, AlYN and ZnMgO films: 12% off on 13 values (mark 10%); the changes are 39% off; 7 of 8 go the right way. This missed our marks."], "members": [{"member": "-3%", "r²SCAN+rVV10": 1.86, "r²SCAN": 1.9, "PBEsol": 1.4, "LDA": 1.48, "HSE06": 3.16}, {"member": "-2%", "r²SCAN+rVV10": 1.88, "r²SCAN": 1.92, "PBEsol": 1.42, "LDA": 1.5, "HSE06": 3.18}, {"member": "-1%", "r²SCAN+rVV10": 1.9, "r²SCAN": 1.94, "PBEsol": 1.43, "LDA": 1.52, "HSE06": 3.19}, {"member": "0%", "r²SCAN+rVV10": 1.88, "r²SCAN": 1.92, "PBEsol": 1.43, "LDA": 1.52, "HSE06": 3.15}, {"member": "1%", "r²SCAN+rVV10": 1.87, "r²SCAN": 1.9, "PBEsol": 1.4, "LDA": 1.5, "HSE06": 3.12}, {"member": "2%", "r²SCAN+rVV10": 1.86, "r²SCAN": 1.89, "PBEsol": 1.39, "LDA": 1.49, "HSE06": 3.1}, {"member": "3%", "r²SCAN+rVV10": 1.86, "r²SCAN": 1.89, "PBEsol": 1.38, "LDA": 1.5, "HSE06": 3.09}], "agreement": {"margin": 0.03, "all methods": {"on_each_member's_sign": {"agree": 7, "disagree": 0}, "on_each_pair's_order": {"agree": 0, "disagree": 0, "too_close_to_tell": 21}}, "r²SCAN against r²SCAN+rVV10": {"on_each_member's_sign": {"agree": 7, "disagree": 0}, "on_each_pair's_order": {"agree": 3, "disagree": 0, "too_close_to_tell": 18}, "mean_difference": 0.0357, "mean_absolute_difference_as_percent_of_the_mean_size": 1.9, "mean_absolute_difference_in_changes_between_members_as_percent_of_their_mean_size": null}, "PBEsol against r²SCAN+rVV10": {"on_each_member's_sign": {"agree": 7, "disagree": 0}, "on_each_pair's_order": {"agree": 2, "disagree": 0, "too_close_to_tell": 19}, "mean_difference": -0.466, "mean_absolute_difference_as_percent_of_the_mean_size": 24.9, "mean_absolute_difference_in_changes_between_members_as_percent_of_their_mean_size": null}, "LDA against r²SCAN+rVV10": {"on_each_member's_sign": {"agree": 7, "disagree": 0}, "on_each_pair's_order": {"agree": 1, "disagree": 0, "too_close_to_tell": 20}, "mean_difference": -0.371, "mean_absolute_difference_as_percent_of_the_mean_size": 19.8, "mean_absolute_difference_in_changes_between_members_as_percent_of_their_mean_size": null}, "HSE06 against r²SCAN+rVV10": {"on_each_member's_sign": {"agree": 7, "disagree": 0}, "on_each_pair's_order": {"agree": 2, "disagree": 0, "too_close_to_tell": 19}, "mean_difference": 1.27, "mean_absolute_difference_as_percent_of_the_mean_size": 67.7, "mean_absolute_difference_in_changes_between_members_as_percent_of_their_mean_size": null}}}, {"quantity": "the barrier to uniform reversal by the layered hexagonal structure, in meV per formula unit", "methods_and_checks": ["DFT, from structures that the learned potential PET-MAD proposed. Each semilocal functional has its own relaxations, and any other method is a single point on those of r²SCAN+rVV10. A film is a bulk cell, strained from its own composition's stress-free wurtzite phase. A barrier is its top over the starting state, so it leaves out the larger climb from any lower structure on the way. Barriers have no measured values. The nearest checks against measurements follow, for r²SCAN+rVV10. The steepest slope of a uniform reversal's energy against its polarisation, in stress-free cells, against alloy films' coercive fields: 4.0 times as large on 9 values (mark 50%). This missed our marks. In clamped AlScN it's 6 times. Films switch by nuclei and moving walls. That slope's relative changes, against those of coercive fields: the changes are 39% off; 12 of 14 go the right way. This met our marks."], "members": [{"member": "-3%", "r²SCAN+rVV10": 276.2, "r²SCAN": 267.9, "PBEsol": 260.8, "LDA": 285.2, "HSE06": 286.7}, {"member": "-2%", "r²SCAN+rVV10": 177.3, "r²SCAN": 220.1, "PBEsol": 221.0, "LDA": 206.7, "HSE06": 278.5}, {"member": "-1%", "note": "Its own record lists a doubt. In r²SCAN the band by the layered hexagonal structure settled on another way than in r²SCAN+rVV10, so its top (200.7 meV per formula unit) isn't counted as this route's barrier. In PBEsol the band by the layered hexagonal structure settled on another way than in r²SCAN+rVV10, so its top (202.4 meV per formula unit) isn't counted as this route's barrier.", "r²SCAN+rVV10": 169.7, "LDA": 197.8, "HSE06": 268.0}, {"member": "0%", "r²SCAN+rVV10": 154.7, "r²SCAN": 164.0, "PBEsol": 165.7, "LDA": 170.9, "HSE06": 199.6}, {"member": "1%", "r²SCAN+rVV10": 121.8, "r²SCAN": 129.4, "PBEsol": 130.9, "LDA": 134.9, "HSE06": 157.3}, {"member": "2%", "r²SCAN+rVV10": 90.6, "r²SCAN": 98.2, "PBEsol": 99.4, "LDA": 100.9, "HSE06": 121.0}, {"member": "3%", "r²SCAN+rVV10": 62.7, "r²SCAN": 70.8, "PBEsol": 72.0, "LDA": 71.1, "HSE06": 91.6}], "agreement": {"margin": 2.0, "all methods": {"on_each_member's_sign": {"agree": 7, "disagree": 0}, "on_each_pair's_order": {"agree": 21, "disagree": 0}}, "LDA against r²SCAN+rVV10": {"on_each_member's_sign": {"agree": 7, "disagree": 0}, "on_each_pair's_order": {"agree": 21, "disagree": 0}, "mean_difference": 16.4, "mean_absolute_difference_as_percent_of_the_mean_size": 10.9, "mean_absolute_difference_in_changes_between_members_as_percent_of_their_mean_size": 12.4}, "HSE06 against r²SCAN+rVV10": {"on_each_member's_sign": {"agree": 7, "disagree": 0}, "on_each_pair's_order": {"agree": 21, "disagree": 0}, "mean_difference": 50.0, "mean_absolute_difference_as_percent_of_the_mean_size": 33.2, "mean_absolute_difference_in_changes_between_members_as_percent_of_their_mean_size": 49.4}, "r²SCAN against r²SCAN+rVV10": {"on_each_member's_sign": {"agree": 6, "disagree": 0}, "on_each_pair's_order": {"agree": 15, "disagree": 0}, "mean_difference": 11.2, "mean_absolute_difference_as_percent_of_the_mean_size": 9.5, "mean_absolute_difference_in_changes_between_members_as_percent_of_their_mean_size": 19.2}, "PBEsol against r²SCAN+rVV10": {"on_each_member's_sign": {"agree": 6, "disagree": 0}, "on_each_pair's_order": {"agree": 15, "disagree": 0}, "mean_difference": 11.1, "mean_absolute_difference_as_percent_of_the_mean_size": 11.0, "mean_absolute_difference_in_changes_between_members_as_percent_of_their_mean_size": 22.2}}}, {"quantity": "the barrier on the lowest free path found, in meV per formula unit", "methods_and_checks": ["DFT, from structures that the learned potential PET-MAD proposed. Each semilocal functional has its own relaxations, and any other method is a single point on those of r²SCAN+rVV10. A film is a bulk cell, strained from its own composition's stress-free wurtzite phase. A barrier is its top over the starting state, so it leaves out the larger climb from any lower structure on the way. On a free path the rows of atoms needn't reverse in step, so its barrier depends on the cell's size. The main method is r²SCAN+rVV10. The other methods have only the saddle that is highest in the main one. Barriers have no measured values. The nearest checks against measurements follow, for r²SCAN+rVV10. The steepest slope of a uniform reversal's energy against its polarisation, in stress-free cells, against alloy films' coercive fields: 4.0 times as large on 9 values (mark 50%). This missed our marks. In clamped AlScN it's 6 times. Films switch by nuclei and moving walls. That slope's relative changes, against those of coercive fields: the changes are 39% off; 12 of 14 go the right way. This met our marks."], "members": [{"member": "-3%", "r²SCAN+rVV10": 52.7, "r²SCAN": 48.2, "PBEsol": 48.1, "LDA": 54.5, "HSE06": 46.0}, {"member": "-2%", "r²SCAN+rVV10": 49.6, "r²SCAN": 44.8, "PBEsol": 44.5, "LDA": 50.6, "HSE06": 41.4}, {"member": "-1%", "r²SCAN+rVV10": 48.2, "r²SCAN": 42.7, "PBEsol": 41.6, "LDA": 48.5, "HSE06": 37.3}, {"member": "0%", "r²SCAN+rVV10": 46.2, "r²SCAN": 41.6, "PBEsol": 40.3, "LDA": 46.4, "HSE06": 38.0}, {"member": "1%", "r²SCAN+rVV10": 43.7, "r²SCAN": 39.7, "PBEsol": 38.3, "LDA": 44.0, "HSE06": 37.0}, {"member": "2%", "r²SCAN+rVV10": 34.6, "r²SCAN": 33.2, "PBEsol": 32.9, "LDA": 36.0, "HSE06": 34.8}, {"member": "3%", "note": "Its own record lists a doubt. In PBEsol no saddle was found near the free path's top, so it has no value there.", "r²SCAN+rVV10": 28.8, "r²SCAN": 28.5, "LDA": 30.6, "HSE06": 31.6}], "agreement": {"margin": 2.0, "all methods": {"on_each_member's_sign": {"agree": 7, "disagree": 0}, "on_each_pair's_order": {"agree": 17, "disagree": 0, "too_close_to_tell": 4}}, "r²SCAN against r²SCAN+rVV10": {"on_each_member's_sign": {"agree": 7, "disagree": 0}, "on_each_pair's_order": {"agree": 18, "disagree": 0, "too_close_to_tell": 3}, "mean_difference": -3.59, "mean_absolute_difference_as_percent_of_the_mean_size": 8.3, "mean_absolute_difference_in_changes_between_members_as_percent_of_their_mean_size": 21.7}, "LDA against r²SCAN+rVV10": {"on_each_member's_sign": {"agree": 7, "disagree": 0}, "on_each_pair's_order": {"agree": 19, "disagree": 0, "too_close_to_tell": 2}, "mean_difference": 0.971, "mean_absolute_difference_as_percent_of_the_mean_size": 2.2, "mean_absolute_difference_in_changes_between_members_as_percent_of_their_mean_size": 8.4}, "HSE06 against r²SCAN+rVV10": {"on_each_member's_sign": {"agree": 7, "disagree": 0}, "on_each_pair's_order": {"agree": 17, "disagree": 0, "too_close_to_tell": 4}, "mean_difference": -5.39, "mean_absolute_difference_as_percent_of_the_mean_size": 14.4, "mean_absolute_difference_in_changes_between_members_as_percent_of_their_mean_size": 55.9}, "PBEsol against r²SCAN+rVV10": {"on_each_member's_sign": {"agree": 6, "disagree": 0}, "on_each_pair's_order": {"agree": 12, "disagree": 0, "too_close_to_tell": 3}, "mean_difference": -4.88, "mean_absolute_difference_as_percent_of_the_mean_size": 10.7, "mean_absolute_difference_in_changes_between_members_as_percent_of_their_mean_size": 26.0}}}, {"quantity": "the polarisation that reverses by the layered hexagonal structure, in μC/cm²", "methods_and_checks": ["DFT, from structures that the learned potential PET-MAD proposed. Each semilocal functional has its own relaxations, and any other method is a single point on those of r²SCAN+rVV10. A film is a bulk cell, strained from its own composition's stress-free wurtzite phase. The nearest checks against measurements follow, for r²SCAN+rVV10. The polarisation, against the remanent one of AlScN, AlBN, AlYN, AlGdN, GaScN and ZnMgO films: 7% off on 15 values (mark 10%); the changes are 37% off; 6 of 6 go the right way. This met our marks."], "members": [{"member": "-3%", "r²SCAN+rVV10": 85.5, "r²SCAN": 85.2, "PBEsol": 86.5, "LDA": 88.8}, {"member": "-2%", "r²SCAN+rVV10": 80.5, "r²SCAN": 80.5, "PBEsol": 82.0, "LDA": 84.0}, {"member": "-1%", "r²SCAN+rVV10": 75.3, "r²SCAN": 75.6, "PBEsol": 77.3, "LDA": 78.8}, {"member": "0%", "r²SCAN+rVV10": 69.9, "r²SCAN": 70.3, "PBEsol": 72.2, "LDA": 73.4}, {"member": "1%", "r²SCAN+rVV10": 64.4, "r²SCAN": 65.0, "PBEsol": 66.9, "LDA": 67.7}, {"member": "2%", "r²SCAN+rVV10": 59.0, "r²SCAN": 59.8, "PBEsol": 61.5, "LDA": 62.0}, {"member": "3%", "r²SCAN+rVV10": 53.6, "r²SCAN": 54.7, "PBEsol": 56.2, "LDA": 56.5}], "agreement": {"margin": 0.3, "all methods": {"on_each_member's_sign": {"agree": 7, "disagree": 0}, "on_each_pair's_order": {"agree": 21, "disagree": 0}}, "r²SCAN against r²SCAN+rVV10": {"on_each_member's_sign": {"agree": 7, "disagree": 0}, "on_each_pair's_order": {"agree": 21, "disagree": 0}, "mean_difference": 0.414, "mean_absolute_difference_as_percent_of_the_mean_size": 0.7, "mean_absolute_difference_in_changes_between_members_as_percent_of_their_mean_size": 4.1}, "PBEsol against r²SCAN+rVV10": {"on_each_member's_sign": {"agree": 7, "disagree": 0}, "on_each_pair's_order": {"agree": 21, "disagree": 0}, "mean_difference": 2.06, "mean_absolute_difference_as_percent_of_the_mean_size": 2.9, "mean_absolute_difference_in_changes_between_members_as_percent_of_their_mean_size": 4.9}, "LDA against r²SCAN+rVV10": {"on_each_member's_sign": {"agree": 7, "disagree": 0}, "on_each_pair's_order": {"agree": 21, "disagree": 0}, "mean_difference": 3.29, "mean_absolute_difference_as_percent_of_the_mean_size": 4.7, "mean_absolute_difference_in_changes_between_members_as_percent_of_their_mean_size": 2.0}}}]}